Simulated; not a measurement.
{"material": "VB", "structure_type": "space group Cmcm", "space_group": "Cmcm (63)", "method": "Plane-wave PAW DFT, on a perfect, fully ordered crystal. r²SCAN, PBEsol and RPBE each relaxed it at 0 K within its space group, and searched its primitive cell for a lower electronic or magnetic state. Each keeps its own lattice. The main method is r²SCAN, whose lattice and moments any further method takes, with no such search. Spin–orbit coupling is left out unless it's named. Each film or square line is a flawless single crystal at 295 K, with the bulk's bands, and with walls that are assumed to scatter every electron diffusely. Grain boundaries, liners, surface states and confinement are left out, so the narrowest widths only show that model's limit. It's solved in the relaxation-time approximation, in which each state takes the transport time of the nearest patch of the Fermi surface in the bulk's full Boltzmann solution for scattering by phonons. A mean is over 192 evenly spread orientations, as for long grains in series.", "lab_check": "This model passed its lab check on elemental metals' films. With diffuse faces the main method differed from 16 measured rises in resistivity of thin single-crystal films, of 6 elemental metals and nearly all from one laboratory, by 39% on average (12 too low), where our limit for passing is 50%, and gave about half of the one magnet's. It differed from 12 less certain values by a factor of 1.5 on average. An earlier study of this model missed a stricter limit on more films. Lines are unchecked. No compound has a firm check.", "conventional_cell_by_method": {"r²SCAN": {"a_A": 3.0302, "b_A": 8.0028, "c_A": 2.9571}, "PBEsol": {"a_A": 3.0145, "b_A": 7.9705, "c_A": 2.9473}, "RPBE": {"a_A": 3.0649, "b_A": 8.0805, "c_A": 2.9843}}, "primitive_cell_in_r²SCAN": {"vectors_A": [[1.5151, -4.0014, 0.0], [1.5151, 4.0014, 0.0], [0.0, 0.0, 2.9571]], "fractional_sites": [["V", 0.8524, 0.1476, 0.25], ["V", 0.1476, 0.8524, 0.75], ["B", 0.5627, 0.4373, 0.25], ["B", 0.4373, 0.5627, 0.75]]}, "largest_difference_from_a_fuller_solution_on_the_Cartesian_axes_at_5_to_20_nm_percent": {"r²SCAN": 0.9, "PBEsol": 0.9, "RPBE": 1.1}, "widths_nm": [2, 3, 4, 5, 7, 10, 15, 20, 30, 50], "mean_resistivity_uohm_cm": {"r²SCAN": {"bulk": 10.2, "film": [39.1, 30.7, 26.2, 23.3, 19.8, 17.1, 14.8, 13.6, 12.4, 11.5], "line": [77.9, 55.8, 44.7, 37.9, 30.0, 24.1, 19.3, 17.0, 14.6, 12.8]}, "PBEsol": {"bulk": 9.13, "film": [36.3, 28.4, 24.1, 21.4, 18.2, 15.6, 13.5, 12.3, 11.2, 10.3], "line": [73.3, 52.3, 41.7, 35.3, 27.9, 22.2, 17.8, 15.5, 13.3, 11.5]}, "RPBE": {"bulk": 10.7, "film": [39.7, 31.2, 26.7, 23.8, 20.3, 17.5, 15.3, 14.1, 12.9, 12.0], "line": [78.2, 56.2, 45.0, 38.2, 30.4, 24.5, 19.8, 17.4, 15.0, 13.2]}}, "least_and_most_of_the_orientations_tried_in_r²SCAN_uohm_cm": {"film": {"5 nm": [17.9, 32.9], "10 nm": [13.4, 23.7], "20 nm": [11.0, 18.6]}, "line": {"5 nm": [29.4, 55.3], "10 nm": [19.1, 34.3], "20 nm": [13.8, 23.5]}}, "by_top_face_in_r²SCAN_uohm_cm": {"(001), with the current along [100]": {"film": {"5 nm": 32.6, "10 nm": 23.7, "20 nm": 18.6}, "line": {"5 nm": 55.2, "10 nm": 34.2, "20 nm": 23.5}}, "(001), with the current at right angles to [100]": {"film": {"5 nm": 20.0, "10 nm": 14.6, "20 nm": 11.6}, "line": {"5 nm": 29.7, "10 nm": 19.2, "20 nm": 13.8}}, "(100), with the current along [001]": {"film": {"5 nm": 19.7, "10 nm": 14.5, "20 nm": 11.6}, "line": {"5 nm": 31.3, "10 nm": 20.2, "20 nm": 14.4}}, "(100), with the current at right angles to [001]": {"film": {"5 nm": 17.9, "10 nm": 13.4, "20 nm": 11.0}, "line": {"5 nm": 29.7, "10 nm": 19.2, "20 nm": 13.8}}, "(010), with the current along [001]": {"film": {"5 nm": 19.9, "10 nm": 14.7, "20 nm": 11.8}, "line": {"5 nm": 31.3, "10 nm": 20.2, "20 nm": 14.4}}, "(010), with the current at right angles to [001]": {"film": {"5 nm": 32.3, "10 nm": 23.3, "20 nm": 18.2}, "line": {"5 nm": 55.1, "10 nm": 34.2, "20 nm": 23.5}}, "(110), with the current along [001]": {"film": {"5 nm": 19.4, "10 nm": 14.4, "20 nm": 11.6}, "line": {"5 nm": 31.3, "10 nm": 20.2, "20 nm": 14.4}}, "(110), with the current at right angles to [001]": {"film": {"5 nm": 19.9, "10 nm": 14.7, "20 nm": 11.9}, "line": {"5 nm": 33.5, "10 nm": 21.3, "20 nm": 15.1}}, "(101), with the current along [10-1]": {"film": {"5 nm": 23.7, "10 nm": 17.6, "20 nm": 14.3}, "line": {"5 nm": 40.4, "10 nm": 25.8, "20 nm": 18.3}}, "(101), with the current at right angles to [10-1]": {"film": {"5 nm": 18.5, "10 nm": 13.8, "20 nm": 11.2}, "line": {"5 nm": 29.7, "10 nm": 19.2, "20 nm": 13.8}}, "(011), with the current along [100]": {"film": {"5 nm": 32.9, "10 nm": 23.7, "20 nm": 18.5}, "line": {"5 nm": 55.3, "10 nm": 34.3, "20 nm": 23.5}}, "(011), with the current at right angles to [100]": {"film": {"5 nm": 19.8, "10 nm": 14.5, "20 nm": 11.5}, "line": {"5 nm": 29.6, "10 nm": 19.2, "20 nm": 13.8}}, "(111), with the current along [10-1]": {"film": {"5 nm": 23.9, "10 nm": 17.8, "20 nm": 14.4}, "line": {"5 nm": 40.4, "10 nm": 25.8, "20 nm": 18.3}}, "(111), with the current at right angles to [10-1]": {"film": {"5 nm": 19.2, "10 nm": 14.3, "20 nm": 11.5}, "line": {"5 nm": 30.6, "10 nm": 19.7, "20 nm": 14.1}}}, "mean_resistivity_of_a_10_nm_line": {"range_across_methods_as_percent_of_their_mean": 9.4, "over_copper's_in_the_same_functional": {"r²SCAN": 2.96, "PBEsol": 2.77, "RPBE": 2.82}}, "mean_resistivity_of_a_5_nm_line": {"range_across_methods_as_percent_of_their_mean": 7.9, "over_copper's_in_the_same_functional": {"r²SCAN": 2.61, "PBEsol": 2.46, "RPBE": 2.48}}, "run_times": ["r²SCAN relaxation of the crystal, with a search for lower electronic states, in the DFT code (4 atoms): 133 s on 32 vCPUs (AMD EPYC 9755).", "PBEsol relaxation of the crystal, with a search for lower electronic states, in the DFT code (4 atoms): 115 s on 32 vCPUs (Intel Xeon).", "RPBE relaxation of the crystal, with a search for lower electronic states, in the DFT code (4 atoms): 80 s on 32 vCPUs (AMD EPYC 9755).", "r²SCAN phonons and phonon-limited resistivity, in the DFT code (4 atoms): 92 s on one H100.", "PBEsol phonons and phonon-limited resistivity, in the DFT code (4 atoms): 87 s on one H100.", "RPBE phonons and phonon-limited resistivity, in the DFT code (4 atoms): 69 s on one H100."]}